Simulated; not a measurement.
{"what": "Modifying a surface, as before an etch: added Cl, on bare Cu(110)", "coverage": "4 Cl atoms in the cell, which is 5.6 per nm², or 1/2 for each (1×1) cell of the unreconstructed face", "series": "The coverage changes, through 1, 2, 4, 6, 8 and 12 in the cell.", "method": "Plane-wave PAW DFT in our DFT code, with a smooth cutoff centred on 570 eV, a Γ-centred 3×5 mesh, a dipole correction, and Gaussian smearing of 0.2 eV, extrapolated to zero. Slabs and gases were relaxed in r²SCAN+rVV10. RPBE and rev-vdW-DF2 are single points on the r²SCAN+rVV10 structures and lattice, and of those only rev-vdW-DF2 has dispersion. The cell keeps the untreated lattice, so a modified layer can be strained. Energies have no zero-point, thermal or spin–orbit terms, and none is a barrier. Each slab's energy had a search for lower electronic states, spin-polarised ones included. Each gas is the lowest of a few shapes, in each functional's own lowest spin, which needn't be the measured ground state.", "starting_surface": "Cu₆₄, over 71.7 Å². The slab was cut from the bulk crystal, with 8 atomic layers. The lowest 3 are held at the bulk's places.", "search": "Basin hopping with short anneals, on the learned potentials PET-MAD-XS and PET-MAD-S (1.6), which have no spin, tried 7,424 structures, with the added atoms on the surface, in its bonds and beneath it. The lowest structures with other added elements were also tried here, first on a learned potential. The surface's own atoms could move, but none was added or lost. A structure didn't count if a molecule had come off, if two like added atoms had bonded, if one lay among the held atoms, or if it stood over 6 Å above the starting top. DFT calculated 16 of them and relaxed 3, with PET-MAD-S choosing the optimiser's steps. DFT ranked them without spin, apart from the few that had a search for lower states, and then tried 7 of the others again with spin. The lowest in this cell needn't be the real surface's form, nor one that it can reach.", "known_errors": "This kind's check against measurements passed for structures, and missed for energies and levels. In r²SCAN+rVV10, 25 bond lengths of adatoms on metals, Si and Ge were off by a mean 1.3% (0.03 Å), and the commonest site was right in all 30 layers, though for I on Ni(100) the lowest structure was a rebuilt one, and not the measured overlayer. It overbound H, O, Cl and I on metals by a mean 12% of the bond to the free atom (0.41 eV in 14 cases, against a mark of 8%), and by 28% in the four with a halogen. On those 14, rev-vdW-DF2 erred by 12% and RPBE by 5%. They take the lowest calculated coverage, which can be below the measured one. In r²SCAN+rVV10, eight changes of a work function, ionisation energy or electron affinity were off by a mean 38% (0.51 eV, against a mark of 25%), and 11 of 12 measured signs were right. The largest error was 87% (2.6 eV), for O on diamond, where the search found a rebuilt layer that the real surface needn't have. Against nine measured enthalpies of reactions among main-group gases, the bare electronic energies were off by a mean 2% (0.16 eV) in r²SCAN+rVV10, 8% in RPBE, 5% in rev-vdW-DF2 and 2% in HSE06. Against four of tungsten's fluorides, which also lack spin–orbit coupling, r²SCAN+rVV10 overbound by a mean 7% (0.9 eV). Removal energies haven't been checked against measurements, and aren't etch rates. They can jump by several eV between coverages, with how well the hole heals. Of about 1,600 whose remaining atoms another calculation also reached, a fifth were over 10% lower with the rest in its lowest known form. RPBE's removal energies can be far below the others'. In one test each on Si, TiN and HfO₂, relaxing the slabs in RPBE at its own volume raised them by 1, 5 and 19% (up to 0.65 eV), which closed under a fifth of that difference. A second search, twice as hard and from another seed, ended over 0.05 eV a cell above or below the first in 3 of 78 plain overlayers, and in 33 of 76 rebuilt layers. Those 33 differed by a median 3% of the mean reaction energy (0.04 eV), and four by over 10%. On the same structures and one k-point, VASP differed from our DFT code by a mean 0.7% in both 173 reaction energies (0.01 eV) and 100 removal energies (0.03 eV).", "lowest_structure_in_r²SCAN+rVV10": "The added atoms lie on the surface, and break none of its back bonds.", "reaction_energies_eV (negative is downhill)": [{"reaction": "1/2 Cl₂(g) → Cl(surface)", "mean_from_the_starting_surface": {"r²SCAN+rVV10": -2.57, "RPBE": -1.85, "rev-vdW-DF2": -2.23}, "methods_on_its_sign": "they agree", "mean_from_2_to_4_in_the_cell": {"r²SCAN+rVV10": -2.59, "RPBE": -1.86, "rev-vdW-DF2": -2.25}}, {"reaction": "Cl(g) → Cl(surface)", "mean_from_the_starting_surface": {"r²SCAN+rVV10": -3.88, "RPBE": -3.14, "rev-vdW-DF2": -3.64}, "methods_on_its_sign": "they agree"}, {"reaction": "HCl(g) → Cl(surface) + 1/2 H₂(g)", "mean_from_the_starting_surface": {"r²SCAN+rVV10": -1.61, "RPBE": -0.94, "rev-vdW-DF2": -1.36}, "methods_on_its_sign": "they agree"}], "taking_off_an_atom": {"about": "The energy to take one atom of the surface into the gas, alone or with ligands from within 5 Å. PET-MAD-S ranked up to 12 unlike atoms that have enough within that reach, mostly with only their own and the nearest others, and DFT relaxed what the easiest of those left behind. That had no further search, so each value is an upper bound on its reaction's energy in this cell. A lone atom was taken from a modified site. Bonds and moves are net changes, since a like atom can drop into the hole. Only these products were tried.", "from_this_surface": [{"leaves_as": "Cu(g)", "its_unpaired_electrons_in_r²SCAN+rVV10": 1, "energy_eV": {"r²SCAN+rVV10": 4.65, "RPBE": 3.49, "rev-vdW-DF2": 4.08}, "methods_on_the_sign": "they agree", "bonds_cut": {"Cu–Cu": 7, "Cu–Cl": 1}, "net_bonds_gained_by_the_rest": {"Cu–Cl": 1}, "atoms_tried": 2, "largest_move_of_the_rest_Å": 1.34}, {"leaves_as": "CuCl(g)", "its_unpaired_electrons_in_r²SCAN+rVV10": 0, "energy_eV": {"r²SCAN+rVV10": 4.4, "RPBE": 2.75, "rev-vdW-DF2": 3.74}, "methods_on_the_sign": "they agree", "bonds_cut": {"Cu–Cu": 7, "Cu–Cl": 1}, "its_ligands": "It had 1 of its 1 ligand already.", "atoms_tried": 5, "largest_move_of_the_rest_Å": 0.13}, {"leaves_as": "CuCl₂(g)", "its_unpaired_electrons_in_r²SCAN+rVV10": 1, "energy_eV": {"r²SCAN+rVV10": 5.09, "RPBE": 3.14, "rev-vdW-DF2": 4.42}, "methods_on_the_sign": "they agree", "bonds_cut": {"Cu–Cu": 7, "Cu–Cl": 3}, "its_ligands": "It had 1 of its 2 ligands, and took 1 from other atoms.", "atoms_tried": 6, "largest_move_of_the_rest_Å": 0.12}], "from_the_starting_surface": [{"leaves_as": "Cu(g)", "its_unpaired_electrons_in_r²SCAN+rVV10": 1, "energy_eV": {"r²SCAN+rVV10": 4.51, "RPBE": 3.31, "rev-vdW-DF2": 3.91}, "methods_on_the_sign": "they agree", "bonds_cut": {"Cu–Cu": 7}, "atoms_tried": 3, "largest_move_of_the_rest_Å": 0.06}]}, "the_modified_layer": {"about": "All in r²SCAN+rVV10, as means over each group. For the surface's own atoms, two numbers are the values before and after the modification. Bonds are judged by distance. A back bond joins two of the starting surface's atoms, other than H and terminal groups, and counts as broken once it's 25% longer or another atom has gone into it. ICOHP (more negative for a stronger covalent bond, and not a bond energy) and the bond order ICOBI come from our DFT code's own, still provisional projection, and compare only between bonds of the same elements. Bader's charges are left out where their basins are in doubt. Löwdin's depend on the projection, and show only trends.", "added_atoms": [{"atoms": "4 Cl, bonded to 2 Cu", "height_over_those_Å": 1.82, "Bader_charge_e": -0.51, "Löwdin_charge_e": -0.47, "Cl–Cu": {"length_Å": 2.216, "ICOHP_eV": -1.94, "ICOBI": 0.26}}], "lowest_and_highest_added_atom_over_the_starting_top_Å": [1.86, 1.86], "mean_distance_to_the_nearest_like_added_atom_Å": {"Cl": 4.28}, "the_surface's_atoms": [{"atoms": "8 Cu, bonded to 1 Cl of the added atoms", "rise_Å": 0.04, "Bader_charge_e": [0.0, 0.23], "change_of_Löwdin_charge_e": 0.21, "back_bonds_an_atom": {"before": 7.0, "kept": 7.0}, "kept_back_bonds": {"to": "Cu", "length_Å": [2.474, 2.507], "ICOHP_eV": [-0.93, -0.84], "ICOBI": [0.142, 0.127]}}], "broken_back_bonds_in_the_cell": 0}, "levels_eV": {"work_function_before_and_after": {"r²SCAN+rVV10": [4.54, 5.99], "RPBE": [4.3, 5.73], "rev-vdW-DF2": [4.73, 6.02]}, "its_change": {"r²SCAN+rVV10": 1.45, "RPBE": 1.43, "rev-vdW-DF2": 1.29}}, "other_structures": {"others_that_r²SCAN+rVV10_relaxed_to_within_0.01_to_0.2_eV_a_cell": 0, "some_with_other_sites_or_bonds (which needn't be the next lowest)": [{"r²SCAN+rVV10_energy_above_this_one_eV_a_cell": 0.65, "added_atoms": "3 Cl bonded to 2 Cu; 1 Cl bonded to 3 Cu. Broken bonds of the surface's own: 6. New ones: 4."}]}, "structure": {"about": "Relaxed in r²SCAN+rVV10, in Cartesian Å, and without its 32 deepest atoms.", "cell": [[10.07, 0.0, 0.0], [0.0, 7.121, 0.0], [0.0, 0.0, 28.0]], "added": ["Cl 3.78 3.56 12.59", "Cl 1.26 7.07 12.59", "Cl 6.30 7.11 12.59", "Cl 8.81 3.64 12.59"], "others": ["Cu 7.54 3.56 10.77", "Cu 5.03 7.12 10.77", "Cu 2.53 7.12 10.77", "Cu 10.06 7.12 10.77", "Cu 5.04 3.56 10.77", "Cu 2.51 3.56 10.77", "Cu 0.01 3.56 10.77", "Cu 7.56 7.12 10.77", "Cu 1.26 1.81 9.53", "Cu 8.81 1.75 9.53", "Cu 6.29 1.81 9.53", "Cu 3.78 1.75 9.53", "Cu 3.78 5.37 9.52", "Cu 6.29 5.31 9.52", "Cu 1.26 5.31 9.52", "Cu 8.81 5.37 9.52", "Cu 7.56 3.56 8.30", "Cu 5.03 3.56 8.30", "Cu 5.04 0.00 8.30", "Cu 2.52 3.56 8.30", "Cu 2.51 0.00 8.30", "Cu 0.00 0.00 8.30", "Cu 10.07 3.56 8.30", "Cu 7.55 0.00 8.30", "Cu 6.29 1.78 7.02", "Cu 1.26 1.78 7.02", "Cu 3.78 1.78 7.02", "Cu 8.81 1.78 7.02", "Cu 3.78 5.34 7.02", "Cu 6.29 5.34 7.02", "Cu 1.26 5.34 7.02", "Cu 8.81 5.34 7.02"]}, "run_times": ["r²SCAN+rVV10 relaxation of the starting surface in our DFT code, with other functionals' single points (64 atoms): 1,625 s on 16 vCPUs (AMD EPYC).", "r²SCAN+rVV10 relaxations of a gas in our DFT code, with other functionals' single points, 7 runs (1 to 3 atoms): 29 to 643 s each on 8 vCPUs (AMD EPYC).", "relaxations with the treatment undone, on the learned potential PET-MAD-S (1.6): 27 s on 32 vCPUs (Intel Xeon).", "r²SCAN+rVV10 relaxations of the surfaces that products leave behind, in our DFT code, with other functionals' single points, 2 runs (63 to 67 atoms): 877 to 8,969 s each on 32 vCPUs (AMD EPYC, Intel Xeon).", "basin hopping on the learned potentials PET-MAD-XS and PET-MAD-S (1.6), 2 runs (68 atoms): 495 to 553 s each on 16 vCPUs (AMD EPYC).", "r²SCAN+rVV10 relaxations of a coverage's candidates in our DFT code, with other functionals' single points, 2 runs (68 atoms): 1,959 to 4,147 s each on 32 vCPUs (Intel Xeon).", "relaxations with a learned potential, and not DFT (68 atoms): 1 s on one shared H100."]}